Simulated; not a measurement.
{"formula": "Ca3P2F", "space_group": "C2/c", "property": "spin–orbit splittings at the band edges", "method": {"name": "r²SCAN with spin–orbit coupling", "program": "dft", "known_error": "In our tests on 11 semiconductors with no atom heavier than tellurium, r²SCAN's split-off energies were typically 5% under the measured ones (in Carrier and Wei, arXiv:cond-mat/0403409), while its gaps are usually too narrow, and its spin splittings have had only one test against measurement (Sakano et al., arXiv:1205.3005)."}, "notes": ["The bands, and so the gap, were made self-consistent with spin–orbit coupling, with no atom moved.", "The crystal has an inversion, which with time reversal keeps every level twofold, so no band's spins are split.", "Coordinates of k are in the reciprocal axes of the conventional cell.", "The remaining notes are on the crystal's structure and ground state.", "The gap in r²SCAN is typically 20 to 30% too narrow, by our tests."], "values": {"r²SCAN_gap_without_the_coupling_eV": 1.48, "r²SCAN_gap_with_the_coupling_eV": 1.48, "valence_top_at": "Γ", "conduction_bottom_at": "near k = (0.5, 0.17, −0.5)", "valence_spin_splitting_meV": 0, "valence_spin_splitting_coefficient_α_eV_Å": 0, "conduction_spin_splitting_meV": 0, "conduction_spin_splitting_coefficient_α_eV_Å": 0}, "structure": {"cell": {"a": 5.886, "b": 13.598, "c": 13.561, "beta": 100.15}, "sites": [["Ca", "4e", 0, 0.0003, 0.25], ["Ca", "4e", 0, 0.6169, 0.25], ["Ca", "8f", 0.1826, 0.3132, 0.3743], ["Ca", "8f", 0.2417, 0.0844, 0.0149], ["P", "8f", 0.1494, 0.1936, 0.8176], ["P", "8f", 0.2384, 0.107, 0.4253], ["F", "8f", 0.2079, 0.4973, 0.3371]], "relaxed_in": "r²SCAN", "starting_structure": "a calculated one from the Alexandria database"}, "ground_state": {"method": "r²SCAN", "program": "dft", "energy_above_hull_meV_per_atom": 73, "magnetic_order": "none"}, "notes_on_the_results": {"notes": ["Without the coupling, neither edge is a threefold level that lies clear of the other bands, so no split-off energy is given."]}, "run_times": {"this_property": ["r²SCAN+SOC single point with band energies (24 atoms, 24 k-points, with a search for the band edges over many further k-points): 32 s on 16 vCPUs (AMD EPYC)."]}}